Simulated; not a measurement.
{"material": "amorphous SiO₂/largely crystalline HfO₂ with an oxide layer of 50% Gd and 50% Y", "family": "dipole layers between amorphous silica and largely crystalline hafnia", "design": {"dopant": "Y", "codopant": "Gd", "share": 50}, "added_cations_1e14_per_cm2": {"Gd": 3.63, "Y": 3.63}, "method": "Learned potentials made this structure. NEP89 quenched the two films, and PET-MAD relaxed them, and then, with every mass set to 25 u, melted the middle of the stack at 5000 K, held it at 3200 K for 4.5 ps, cooled it to 1400 K in 9 ps and then to 100 K, and relaxed it. r²SCAN in VASP at 420 eV (PAW, Γ point, dipole correction) then relaxed it for up to 12 steps, towards 0.12 eV/Å. Atoms tagged 0 stayed where the potentials put them, and those tagged 2 moved as one body. A threshold shift is the vacuum step of a blank, which is the same stack with a layer of HfO₂, less this stack's. The learned potential is poor for open 4f shells, so it melted Y in place of Gd, and only the DFT relaxation tells the two apart. There Gd is trivalent, with its 4f electrons held in the core, so their levels are left out of the gap. Our DFT code has no PAW file of Eu, Gd or Yb with 4f in the core, so VASP calculated these cells. The undoped ones are our DFT code's.", "check_against_measurements": "This method missed its check: for six elements, differences between mean shifts were 0.32 V off, where 0.25 was allowed and predicting no change gives 0.44. That supports a large change's direction, and not its size. The other quantities are unchecked. Measured with Gd alone, in other stacks: about −0.35 V from a cap of unknown dose, though +0.11 V without the gate's silicon overlayer (Caraveo-Frescas et al., Applied Physics Letters, 2012). Measured with Y alone, in other stacks: −0.14 V for 0.1 nm of its oxide, and −0.22 V for 0.7 nm (Zheng et al., IEEE Transactions on Electron Devices, 2022).", "limits": "There is no silicon channel, gate metal or fixed charge, and the layer was put at the interface by hand. The potentials have no explicit long-range electrostatics. PET-MAD's energies favour large dipoles more than r²SCAN's do, so it probably exaggerates differences between layers. The slab's free faces can set its gap. The melt's height is fixed by an assumed volume for each oxide, which the added thickness mostly repeats.", "note": "This is one small glass. Its step scatters from glass to glass by 0.6 to 1.2 V, depending on the layer, so only the mean of many is a prediction. A state's shares are of its weight inside VASP's PAW spheres, and another division would give other shares.", "zero_of_the_shifts": "The blank only adds HfO₂ to HfO₂, which should shift nothing, yet its vacuum step lies 0.26 ± 0.05 V from that of the stack with no layer, for an unknown cause. So the zero of these shifts is unsure by about that much, and those from the blank were mostly more negative than the measured ones.", "threshold_shift_of_all_cells_V": {"mean": -0.5, "standard_error": 0.072, "cells": 128, "mean_from_the_stack_with_no_layer": -0.236}, "r2SCAN": {"vacuum_step_hafnia_less_silica_eV": -1.649, "slab_gap_eV": 4.02, "highest_filled_state_shares": {"O": 0.91, "Si": 0.01, "Hf": 0.0, "Gd": 0.06, "Y": 0.02}, "lowest_empty_state_shares": {"O": 0.15, "Si": 0.0, "Hf": 0.85, "Gd": 0.0, "Y": 0.0}, "threshold_shift_V": 0.622, "largest_force_left_eV_per_angstrom": 0.211, "dopants": {"Gd": {"effective_coordination_number": 4.5, "oxygen_bond_angstrom": 2.239, "share_of_its_oxygens_on_Si": 0.53, "share_of_its_oxygens_on_Hf": 0.53}, "Y": {"effective_coordination_number": 5.5, "oxygen_bond_angstrom": 2.276, "share_of_its_oxygens_on_Si": 0.24, "share_of_its_oxygens_on_Hf": 0.71}}, "Si_O_Si_bridges": 42, "oxygens_on_one_Si": 12, "O_O_bonds": 0}, "structure_from_the_learned_potentials": {"cell_angstrom": [10.5, 10.5, 29.0], "elements": "O Si O Si O O O O O O Si O Si O O O O Si O Si O O O Si O O Si O O O O Si Si Si O O Si O Si O O O O O O O Si Si Si O Si O Si Si O Si O O O O Si O Si Si O O O O O O Si O O Hf O O O O O O O Hf O O Hf O O Hf Hf Hf Hf O O O O O Hf O O O O O Hf O Hf Hf Hf O Hf O Hf Hf O O O Hf O Hf Hf O O O O Hf O O O O O O Hf O O Hf O O Hf O O Hf Hf O O O Gd Y Gd O Gd Gd O O O O O Y O O O O Y Y O O", "tags": "10001100010110110101101110011001111100011100111000100111100001000000010011211212221112221112221121211221212112211211211221221222211222112112221111111111111111111111", "positions_angstrom": [[1.213, 3.611, 9.761], [8.499, 0.38, 6.351], [6.005, 5.307, 7.943], [9.253, 5.872, 6.886], [2.856, 5.578, 17.954], [7.004, 3.413, 9.76], [2.183, 1.842, 8.132], [8.112, 10.235, 7.794], [0.698, 2.908, 6.211], [6.392, 8.953, 9.223], [9.8, 2.844, 7.058], [9.691, 5.314, 10.108], [1.011, 2.053, 9.242], [5.594, 0.103, 7.324], [1.073, 5.18, 11.98], [8.446, 6.903, 13.276], [1.512, 9.627, 7.8], [6.586, 8.143, 10.601], [10.091, 1.973, 8.395], [8.97, 6.716, 9.794], [4.663, 4.299, 9.987], [7.318, 10.379, 5.339], [6.603, 0.884, 9.753], [4.925, 3.987, 11.598], [9.86, 9.172, 13.202], [7.854, 5.862, 6.054], [1.434, 7.113, 6.036], [2.769, 0.142, 17.983], [2.835, 8.321, 9.776], [1.994, 0.681, 5.771], [9.397, 4.352, 7.424], [2.876, 9.972, 16.463], [8.892, 8.152, 12.334], [0.275, 4.378, 10.828], [3.482, 4.214, 12.299], [5.102, 7.95, 11.202], [5.011, 2.874, 6.136], [5.503, 6.865, 5.836], [4.252, 7.87, 5.843], [7.381, 6.771, 10.196], [3.162, 9.536, 12.15], [1.035, 0.982, 10.409], [9.069, 6.907, 8.149], [4.816, 9.271, 5.128], [9.642, 7.77, 10.878], [6.021, 4.812, 12.422], [6.801, 2.124, 10.74], [2.5, 8.381, 8.192], [2.096, 2.129, 6.527], [8.59, 2.023, 6.328], [3.499, 8.212, 11.272], [5.71, 4.23, 5.555], [5.738, 3.947, 8.819], [2.507, 5.48, 12.656], [2.963, 6.91, 12.081], [9.134, 2.516, 12.693], [8.655, 3.6, 13.81], [1.685, 7.072, 7.656], [0.053, 6.23, 5.918], [9.991, 10.393, 6.045], [1.025, 9.971, 6.27], [5.376, 2.357, 11.571], [6.66, 10.376, 8.506], [6.28, 5.552, 6.342], [3.852, 8.416, 7.31], [5.303, 1.534, 5.254], [3.381, 3.003, 6.102], [5.571, 2.79, 7.68], [1.128, 8.597, 5.442], [9.975, 3.185, 11.529], [5.718, 0.02, 5.701], [2.946, 6.941, 5.351], [3.005, 2.792, 18.049], [7.942, 9.315, 18.532], [6.32, 9.217, 22.053], [4.6, 2.742, 19.973], [1.302, 9.377, 16.402], [6.318, 3.97, 22.054], [1.032, 2.413, 19.727], [8.071, 3.644, 23.865], [8.07, 8.896, 23.866], [4.568, 5.084, 22.348], [0.592, 7.47, 18.877], [1.1, 10.48, 20.217], [9.796, 1.373, 19.628], [9.819, 9.218, 22.049], [1.077, 1.202, 23.812], [8.069, 10.333, 22.339], [9.557, 2.729, 15.569], [2.967, 1.476, 19.674], [7.996, 3.904, 18.29], [9.822, 1.244, 21.858], [4.571, 1.202, 23.812], [2.816, 3.971, 22.055], [7.904, 3.741, 16.206], [7.991, 0.03, 20.199], [4.571, 10.332, 22.34], [4.582, 0.207, 20.206], [1.067, 3.642, 23.872], [8.637, 0.978, 15.726], [9.661, 2.527, 17.804], [6.32, 6.494, 21.863], [2.819, 7.748, 23.444], [7.989, 5.216, 20.196], [2.819, 2.495, 23.439], [4.573, 4.074, 18.301], [9.82, 2.498, 23.44], [2.938, 8.365, 19.304], [1.269, 9.305, 18.632], [1.065, 8.895, 23.866], [1.069, 5.083, 22.347], [9.77, 6.304, 19.754], [8.104, 8.688, 16.526], [2.822, 1.248, 21.852], [8.063, 2.516, 19.796], [2.661, 6.543, 19.717], [4.565, 3.642, 23.868], [6.441, 6.584, 19.67], [6.01, 8.58, 16.246], [9.822, 3.967, 22.053], [8.062, 1.205, 23.81], [1.061, 5.283, 20.215], [1.076, 6.455, 23.816], [1.068, 10.334, 22.339], [8.269, 7.71, 19.717], [2.824, 6.498, 21.86], [2.818, 9.222, 22.057], [9.819, 6.494, 21.862], [8.071, 6.454, 23.818], [5.78, 6.859, 15.307], [6.211, 1.377, 19.695], [6.318, 1.245, 21.854], [4.571, 8.892, 23.866], [6.32, 7.746, 23.444], [3.251, 0.579, 15.4], [9.818, 10.193, 18.296], [9.82, 7.75, 23.442], [4.54, 5.628, 20.039], [6.149, 8.057, 18.316], [6.317, 2.497, 23.438], [8.071, 5.084, 22.345], [4.57, 6.451, 23.822], [6.539, 0.172, 17.953], [4.397, 4.317, 16.266], [9.676, 9.658, 15.406], [3.062, 2.953, 14.911], [1.23, 0.341, 12.349], [6.154, 2.71, 18.005], [4.548, 0.556, 13.42], [3.673, 6.283, 15.916], [2.531, 5.449, 14.28], [7.488, 8.874, 11.766], [6.383, 5.261, 18.201], [2.674, 1.639, 13.159], [5.171, 2.277, 14.522], [6.488, 1.592, 16.069], [9.635, 5.142, 18.15], [5.968, 10.111, 15.018], [0.956, 3.279, 15.87], [7.893, 1.811, 11.895], [1.059, 3.851, 18.061], [7.188, 5.368, 14.095], [10.102, 1.556, 13.596], [3.869, 8.647, 16.385]]}, "structure_after_r2SCAN": {"cell_angstrom": [10.5, 10.5, 29.0], "elements": "O Si O Si O O O O O O Si O Si O O O O Si O Si O O O Si O O Si O O O O Si Si Si O O Si O Si O O O O O O O Si Si Si O Si O Si Si O Si O O O O Si O Si Si O O O O O O Si O O Hf O O O O O O O Hf O O Hf O O Hf Hf Hf Hf O O O O O Hf O O O O O Hf O Hf Hf Hf O Hf O Hf Hf O O O Hf O Hf Hf O O O O Hf O O O O O O Hf O O Hf O O Hf O O Hf Hf O O O Gd Y Gd O Gd Gd O O O O O Y O O O O Y Y O O", "tags": "10001100010110110101101110011001111100011100111000100111100001000000010011211212221112221112221121211221212112211211211221221222211222112112221111111111111111111111", "positions_angstrom": [[1.141, 3.592, 9.718], [8.499, 0.38, 6.351], [6.005, 5.307, 7.943], [9.253, 5.872, 6.886], [2.44, 5.603, 17.646], [6.959, 3.41, 9.792], [2.183, 1.842, 8.132], [8.112, 10.235, 7.794], [0.698, 2.908, 6.211], [6.329, 8.944, 9.18], [9.8, 2.844, 7.058], [9.424, 5.162, 10.048], [1.004, 2.022, 9.221], [5.594, 0.103, 7.324], [0.818, 5.183, 11.827], [8.268, 6.903, 13.259], [1.512, 9.627, 7.8], [6.464, 8.109, 10.544], [10.091, 1.973, 8.395], [8.829, 6.629, 9.759], [4.577, 4.3, 9.892], [7.318, 10.379, 5.339], [6.532, 0.866, 9.752], [4.727, 3.988, 11.504], [9.706, 9.156, 13.054], [7.854, 5.862, 6.054], [1.434, 7.113, 6.036], [2.356, 0.199, 17.692], [2.78, 8.303, 9.764], [1.994, 0.681, 5.771], [9.397, 4.352, 7.424], [2.539, 10.027, 16.183], [8.749, 8.087, 12.266], [0.082, 4.282, 10.718], [3.247, 4.188, 12.106], [4.99, 7.959, 11.189], [5.011, 2.874, 6.136], [5.503, 6.865, 5.836], [4.252, 7.87, 5.843], [7.233, 6.724, 10.134], [2.968, 9.463, 12.137], [0.998, 0.886, 10.314], [9.069, 6.907, 8.149], [4.816, 9.271, 5.128], [9.52, 7.644, 10.851], [5.802, 4.804, 12.347], [6.664, 2.112, 10.722], [2.5, 8.381, 8.192], [2.096, 2.129, 6.527], [8.59, 2.023, 6.328], [3.38, 8.164, 11.264], [5.71, 4.23, 5.555], [5.738, 3.947, 8.819], [2.256, 5.421, 12.494], [2.821, 6.844, 12.011], [8.978, 2.488, 12.6], [8.525, 3.681, 13.601], [1.685, 7.072, 7.656], [0.053, 6.23, 5.918], [9.991, 10.393, 6.045], [1.025, 9.971, 6.27], [5.187, 2.353, 11.452], [6.66, 10.376, 8.506], [6.28, 5.552, 6.342], [3.852, 8.416, 7.31], [5.303, 1.534, 5.254], [3.381, 3.003, 6.102], [5.571, 2.79, 7.68], [1.128, 8.597, 5.442], [9.876, 3.0, 11.395], [5.718, 0.02, 5.701], [2.946, 6.941, 5.351], [2.607, 2.842, 17.711], [7.51, 9.364, 18.19], [5.868, 9.268, 21.668], [4.173, 2.779, 19.646], [0.974, 9.42, 16.089], [5.865, 4.021, 21.67], [0.614, 2.43, 19.387], [7.618, 3.695, 23.48], [7.618, 8.946, 23.481], [4.116, 5.135, 21.963], [0.179, 7.524, 18.552], [0.628, 10.502, 19.858], [9.371, 1.407, 19.271], [9.366, 9.269, 21.665], [0.624, 1.253, 23.428], [7.616, 10.384, 21.955], [9.192, 2.787, 15.388], [2.551, 1.529, 19.324], [7.562, 3.969, 18.004], [9.37, 1.294, 21.474], [4.118, 1.253, 23.427], [2.364, 4.022, 21.67], [7.51, 3.848, 15.912], [7.57, 0.072, 19.841], [4.118, 10.383, 21.956], [4.152, 0.252, 19.847], [0.615, 3.693, 23.488], [8.195, 1.082, 15.497], [9.23, 2.599, 17.531], [5.867, 6.545, 21.478], [2.366, 7.799, 23.06], [7.556, 5.267, 19.833], [2.366, 2.546, 23.055], [4.158, 4.131, 18.009], [9.367, 2.548, 23.056], [2.519, 8.408, 18.923], [0.857, 9.349, 18.281], [0.612, 8.946, 23.482], [0.617, 5.134, 21.963], [9.332, 6.364, 19.384], [7.696, 8.744, 16.222], [2.369, 1.299, 21.468], [7.639, 2.552, 19.477], [2.211, 6.602, 19.361], [4.112, 3.693, 23.484], [6.004, 6.651, 19.31], [5.636, 8.649, 15.907], [9.37, 4.018, 21.669], [7.61, 1.256, 23.425], [0.612, 5.33, 19.85], [0.623, 6.506, 23.432], [0.616, 10.385, 21.955], [7.835, 7.744, 19.339], [2.371, 6.549, 21.476], [2.365, 9.273, 21.673], [9.366, 6.545, 21.478], [7.619, 6.505, 23.434], [5.444, 6.915, 15.018], [5.789, 1.42, 19.347], [5.865, 1.296, 21.469], [4.118, 8.943, 23.481], [5.868, 7.797, 23.06], [2.981, 0.661, 15.182], [9.398, 10.234, 17.91], [9.367, 7.801, 23.057], [4.104, 5.679, 19.697], [5.733, 8.116, 17.972], [5.865, 2.548, 23.053], [7.619, 5.135, 21.96], [4.117, 6.502, 23.438], [6.108, 0.218, 17.634], [4.068, 4.368, 16.011], [9.325, 9.776, 15.19], [2.703, 2.953, 14.739], [1.001, 0.234, 12.265], [5.759, 2.782, 17.725], [4.327, 0.673, 13.087], [3.313, 6.337, 15.62], [2.167, 5.33, 14.102], [7.387, 8.845, 11.679], [5.956, 5.325, 17.871], [2.385, 1.677, 12.953], [4.842, 2.408, 14.259], [6.082, 1.668, 15.794], [9.2, 5.205, 17.797], [5.637, 10.188, 14.704], [0.584, 3.306, 15.654], [7.685, 1.776, 11.917], [0.661, 3.927, 17.783], [6.941, 5.372, 14.033], [9.86, 1.512, 13.565], [3.534, 8.716, 16.092]]}, "run_times": ["melt and quench of 2 cells with the learned potential PET-MAD, 64 runs (164 atoms): 1,919 to 4,267 s each on 4 vCPUs (AMD EPYC, Intel Xeon).", "r²SCAN relaxation in VASP, 128 runs (164 atoms): 941 to 3,904 s each on 16 vCPUs (AMD EPYC, Intel Xeon).", "HSE06 single point in VASP, 4 runs (164 atoms): 1,253 to 2,311 s each on 16 vCPUs (AMD EPYC, Intel Xeon)."]}